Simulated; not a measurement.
{"formula": "Ba3Sc4O9", "space_group": "R-3m", "property": "point defect", "of": {"defect": "K on Ba's site", "site": ["Ba", "6c", 0, 0, 0.4211]}, "method": {"name": "r²SCAN supercell at one k-point, searched from several starting structures in PBEsol, relaxed in VASP, given its energies by single points in our DFT code, corrected for its size, and set against HSE06's band edges", "program": "VASP 6.6.1 for the supercells' structures, with our DFT code for their energies, our DFT code for the band edges and the permittivity, and pydefect 0.10.1 for the correction", "known_error": "Twenty-four acceptors' levels were 0.26 eV from measured ones on average, and mostly too deep, and localised holes were up to 0.8 eV too deep; formation energies were 0.5 eV off for Schottky and Frenkel pairs, nearly all in halides, and a like calculation of neutral oxygen vacancies was 0.8 eV off. All those tests but the oxygen vacancies' had VASP's energies for the supercells, and not our DFT code's. The cells weren't relaxed again in our DFT code, which would usually change the energies only slightly. A capture's relaxation and emission peak are more sensitive to that."}, "notes": ["The remaining notes are on the crystal's structure and ground state.", "The gap in r²SCAN is typically 20 to 30% too narrow, by our tests."], "caution": "Some of these results are doubtful; see the notes after them.", "values": {"host_band_gap_eV": 4.95, "stable_charges": null, "transition_levels": [{"charges": "0/-1", "above_valence_band_eV": null, "below_conduction_band_eV": null}], "formation_energy_with_fermi_level_at_valence_band_top_eV": {"+1": null, "0": 1.28, "-1": 1.88}, "formation_energy_with_fermi_level_in_mid_gap_eV": -0.6, "growth_for_these_energies": {"favours_the_defect": "most", "chemical_potentials_from_elements_at_0_K_eV": {"K": -1.89, "Ba": -4.81}, "in_equilibrium_with": ["O₂ gas at 1000 K and 1 bar", "solid BaSc₂O₄ from the Materials Project", "solid KScO₂ from the Materials Project"]}, "unpaired_electrons": {"0": 1, "-1": 0}, "capture_of_a_carrier": {"charge_before": 0, "captures": "electron", "zero_phonon_line_eV": 4.35, "relaxation_energy_eV": 1.27, "mean_phonon_energy_meV": 56, "huang_rhys_factor": 22.7, "classical_barrier_to_nonradiative_capture_eV": 1.87, "emission_peak_if_radiative_eV": 3.08, "emission_width_at_300_K_eV": 0.71}}, "structure": {"cell": {"a": 5.789, "c": 23.816}, "sites": [["Ba", "3a", 0, 0, 0], ["Ba", "6c", 0, 0, 0.4211], ["Sc", "6c", 0, 0, 0.1577], ["Sc", "6c", 0, 0, 0.2821], ["O", "9e", 0.5, 0, 0], ["O", "18h", 0.1614, 0.8386, 0.7769]], "relaxed_in": "r²SCAN", "starting_structure": "a calculated one, made by putting other elements into a structure from the Materials Project or the Crystallography Open Database and relaxing it with the learned potential PET-OMat"}, "ground_state": {"method": "r²SCAN", "program": "our DFT code", "energy_above_hull_meV_per_atom": 0, "magnetic_order": "none"}, "notes_on_the_results": {"notes": ["Charges from +1 to −1 were calculated, in a supercell of 64 atoms whose images lie 10.4 Å apart. There, at one mean-value k-point, away from Γ, VASP relaxed eight defect structures with PBEsol, and then, with r²SCAN, the best at each charge that the defect held. A relaxation stops, often at its first step in the second functional, once it is predicted to gain under 4 meV more in the first or 8 meV in the second, and that gain is counted. One that runs out of steps may have up to 50 meV left. The size correction (after Kumagai and Oba) uses a static permittivity of 24 to 31 by axis. Of two sites it is on the one that is lowest at a charge of −1, by 0.22 eV in PBEsol. Its other charges were started only there, and on another site its levels may differ.", "Aligned by the mean electrostatic potential, HSE06's valence-band top lies 0.68 eV below r²SCAN's, and its conduction-band bottom 0.35 eV above r²SCAN's, whose gap is 3.92 eV with the supercell's settings. Unless it is said below, a deep level stays put while those edges move, so its depth changes by that edge's shift.", "The formation energies and levels are from single points in our DFT code with r²SCAN, at the same k-point, on the structures that VASP relaxed: the perfect cell's and the defect's at charges of +1 and −1, and also as the trapped hole distorts it. The elements' energies are our DFT code's too, as the chemical potentials are. The structures, the spins, the orbitals that decide which states count and the relaxation that follows a capture are VASP's. So are r²SCAN's own gap and band edges above, and the energy by which the perfect crystal traps a carrier, which therefore compares only roughly with the energies here.", "At the level (0/−1) the hole is localised on a pair of O that were 2.69 Å apart. Its energy is taken from the orbital that it empties, in the distorted cell with that orbital filled, since r²SCAN would spread it out, and moves with the valence-band top from r²SCAN to HSE06. It isn't known whether the defect can turn positive, since no starting structure put a second hole into the first one's distortion.", "At a charge of −1, it has 9 O at 2.76 to 3.00 Å and 1 Sc at 3.31 Å, where Ba had 9 O at 2.68 to 2.94 Å and 1 Sc at 3.31 Å. At a charge of 0 the defect has the localised hole. It is shared by two O, which close from 2.69 to 2.34 Å and hold 41% and 39% of its orbital.", "At a charge of +1 it or the atoms near it can rearrange, but the best such structure that was found didn't come out stable: it has 7 O at 2.57 to 2.87 Å, where Ba had 9 O at 2.68 to 2.94 Å (of which 2 O are now 3.21 Å away), and lies 0.3 Å off the site, and 2 O atoms have moved 0.7 to 0.8 Å off their sites.", "At a charge of 0 the defect can capture an electron from the conduction-band bottom, which frees 4.35 eV. The atoms then move, by 3.0 amu^½ Å in mass-weighted distance, and give 1.27 eV to phonons, so the emission peaks at 3.08 eV. Of that relaxation, 0.35 eV is the correction for the cell's size, mostly for the ions' polarisation beyond it. The motion and its forces are only those within the cell. By the forces that set off that motion, the phonons' mean energy is 56 meV, and so the Huang–Rhys factor is 23. That makes the band 0.63 eV wide at half its height in the cold, and 0.71 eV at 300 K. The two states' parabolas cross 1.9 eV up, which is the classical barrier to capture without light. Any error in HSE06's gap passes into these energies. Stiff modes rule the phonons' mean energy, so the Huang–Rhys factor is a lower bound. In our tests in GaN, this method's emission peaks were 0.15 to 0.9 eV too low.", "By this method a hole also traps itself in the perfect crystal, by 0.41 eV, so no more than the rest of its depth binds it to the defect.", "O₂ is taken as no richer than at 1000 K and 1 bar, and all else is at 0 K. With the Fermi level less than 3.07 eV below the conduction-band bottom its energy is below zero, so it would form until it had pushed the Fermi level back.", "Only the nearest neighbours are listed, so longer bonds may be left out. HSE06 often makes so wide a gap too narrow, by a few tenths of an eV or, in the widest, by over 2 eV, so levels may lie further from one edge or both than is given, and one just inside the true gap may be missed. The edges' error also passes into the formation energies of charged states, and of those with a shallow or localised carrier.", "With two or more holes, this defect may have a lower structure than the search found, since two O atoms can then bond, and not every pair was tried. So the values that this is likeliest to change aren't given, and the others are for the structures that were found."]}, "run_times": {"this_property": ["Our DFT code, r²SCAN single point, 5 runs: from 5 s (16 atoms, 49 k-points) to 39 s (64 atoms, 1 k-point, charged cell) on 4 vCPUs, summing to 2.3 min.", "Our DFT code, HSE06 single point with band energies (16 atoms, 25 k-points, bands at 4 k-points): 52 s on 16 vCPUs (AMD EPYC).", "Our DFT code, r²SCAN single point with band energies, 2 runs (16 atoms, 108 k-points): 9 s (bands at 4 k-points) and 17 s (bands at 14 k-points) on 4 vCPUs.", "Our DFT code, r²SCAN DFPT Γ-point phonons, permittivity and Born charges with their ground state (16 atoms, 49 k-points, further k-points of its own for the field's response): 27 s on 16 vCPUs (AMD EPYC).", "pydefect, finite-size charge corrections, 15 runs: 2 to 6 s each on 4 vCPUs, summing to 37 s.", "Its runs, timed or not, include those on the perfect crystal, and any on an element, but not those behind its hull of competing phases."]}}